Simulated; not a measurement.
{"formula": "BiMnS2Cl", "space_group": "Pnma", "property": "surface energy and band edges", "of": {"face": "(0 0 1)", "termination": "Bi, with SCl at 1.03 Å beneath it as cut"}, "method": {"name": "r²SCAN on a slab, with HSE06 for the band edges that are marked so", "program": "dft", "known_error": "Magnets with a gap are untested, and on ten faces of other crystals ionisation energies were on average 0.8 eV too low in r²SCAN and 0.4 eV off in HSE06, and up to 1.7 and 1.1 too low."}, "notes": ["The slab was started in the crystal's magnetic order, and no other was tried at the face.", "The band edges are the crystal's own, and leave out the face's states in the gap.", "The moments are sizes, for each element's outermost atoms, however deep those lie. Each is within a sphere whose radius is about 0.4 of its atom's shortest bond, so a change in that bond at the face changes the value by that alone.", "The cut breaks 10.9 Bi–S (3.01 Å) bonds per nm², for the two new faces together.", "The slab's atoms weren't shaken in DFT, so any distortion that orders the orbitals at the face may have been missed. In our tests with a U on six faces whose ions have a choice of orbitals, shaking lowered two surface energies, by 12 and 23%.", "The slab is bare and stoichiometric. A learned potential (PET-OMat) chose its cut and starting positions, from which r²SCAN relaxed it, with its middle held. A reconstruction may have been missed.", "The remaining notes are on the crystal's structure and ground state.", "Without spin–orbit coupling, the gap in r²SCAN of a compound of Pb, Bi or Po can be far wider than the real one, as it is in PbTe and Bi₂Te₃.", "With spin–orbit coupling a gap in r²SCAN is usually too narrow, so it needn't be nearer the real one than the gap without.", "r²SCAN can choose the wrong magnetic order, or give one to a crystal that really has none."], "caution": "The crystal's structure or ground state is in some doubt; see the notes after the results.", "values": {"surface_energy_J_per_m2": 0.44, "ionisation_energy_eV": 4.66, "electron_affinity_eV": 2.66, "ionisation_energy_hse06_eV": 5.25, "electron_affinity_hse06_eV": 2.52, "gap_at_face_eV": 0.98, "empty_surface_states_below_conduction_bottom_eV": 1.03, "tensile_surface_stress_averaged_over_directions_N_per_m": -0.3, "outer_atoms_move_out_from_slab_middle_A": {"Bi": -0.3}, "moment_within_spheres_of_topmost_atoms_μB": {"Mn": 4.29}, "their_moment_within_spheres_in_the_crystal_μB": {"Mn": 4.34}}, "structure": {"cell": {"a": 9.417, "b": 3.889, "c": 12.356}, "sites": [["Bi", "4c", 0.1997, 0.25, 0.0316], ["Mn", "4c", 0.4988, 0.25, 0.7589], ["S", "4c", 0.252, 0.25, 0.6782], ["S", "4c", 0.447, 0.25, 0.3835], ["Cl", "4c", 0.0612, 0.25, 0.3858]], "relaxed_in": "r²SCAN", "starting_structure": "a measured one from the Crystallography Open Database", "slab": {"atoms": 80, "thickness_A": 24.7, "surface_cell": {"a": 7.78, "b": 9.42, "gamma": 90.0}}}, "ground_state": {"method": "r²SCAN", "program": "dft", "energy_above_hull_meV_per_atom": 0, "magnetic_order": "antiferromagnetic"}, "notes_on_the_results": {"notes": ["The values leave out spin–orbit coupling, which takes the crystal's gap from 2.01 to 1.33 eV, and can move both band edges.", "Another cut of this face gives 0.52 J/m².", "The remaining notes are on the crystal's structure and ground state.", "The ground state's band edges weren't searched for again with spin–orbit coupling, so its gap with that may be too wide."]}, "run_times": {"this_property": ["The learned potential PET-OMat, first guess at the structure, which DFT may not use (40 atoms): 14 s on 4 vCPUs (AMD EPYC).", "The learned potential PET-OMat, screening and relaxations of candidate slabs, 4 runs: from 58 s (at most 96 atoms, 1 face) to 10 min (at most 200 atoms, 7 faces) on 16 vCPUs, summing to 18 min.", "r²SCAN relaxation in a fixed cell, 8 runs (spin-polarised, cell with vacuum): from 18 s (40 atoms, 6 k-points, 7 steps) to 6.0 min (120 atoms, 6 k-points, 7 steps) on 16 vCPUs, summing to 17 min.", "r²SCAN single point, 14 runs (spin-polarised): from 10 s (40 atoms, 18 k-points) to 3.2 min (120 atoms, 6 k-points, cell with vacuum) on 16 vCPUs, summing to 13 min.", "r²SCAN single point, 2 runs (40 atoms, spin-polarised): 37 s (18 k-points) and 46 s (24 k-points) on 4 vCPUs.", "r²SCAN single point with band energies, 5 runs (spin-polarised): from 12 s (40 atoms, 12 k-points, bands at 1 k-point) to 14 min (120 atoms, 6 k-points, bands at 14 k-points, cell with vacuum) on 16 vCPUs, summing to 30 min.", "HSE06 single point with band energies (40 atoms, 12 k-points, bands at 3 k-points, spin-polarised): 1.7 min on 32 vCPUs (Intel Xeon).", "HSE06 single point, 4 runs (spin-polarised, cell with vacuum): from 3.2 min (40 atoms, 4 k-points) to 7.6 min (40 atoms, 6 k-points) on 16 vCPUs (Intel Xeon), summing to 21 min.", "Together these used 28 vCPU-hours.", "These runs were for 4 cuts of its faces together."]}}